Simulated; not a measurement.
{"formula": "NpAl2", "space_group": "Fd-3m", "property": "surface energy and work function", "of": {"face": "(1 0 0)", "terminations": ["2 Al, with Np at 1.02 Å beneath it as cut", "Np, with 2 Al at 0.95 Å beneath it as cut"]}, "method": {"name": "r²SCAN on a slab", "program": "dft", "known_error": "In our r²SCAN tests on four faces of Fe and Ni, work functions were 0.25 to 1.0 eV too low, and Fe's mean surface energy matched measurement; other magnets' are untested."}, "notes": ["The slab was started in the crystal's magnetic order, and no other was tried at the face.", "Its f electrons can settle in other orbitals than the crystal's, which isn't checked directly. In our tests that moved a metal's surface energy by about 0.1 J/m², and made an oxide's far too high.", "The surface stress is rough: in our test on one face of a metal, it went from 0.8 to 1.9 N/m with the mesh and the thickness.", "The moments are sizes, for each element's outermost atoms, however deep those lie. Each is within a sphere whose radius is about 0.4 of its atom's shortest bond, so a change in that bond at the face changes the value by that alone.", "The cut breaks 32.5 Np–Al (3.23 to 3.29 Å), 13.0 Al–Al (2.78 Å) and 6.5 Np–Np (3.44 Å) bonds per nm², for the two new faces together.", "The slab's two sides differ, so its energy and stress are their means, and any pair of numbers is in the order of the terminations.", "The slab is bare and stoichiometric. A learned potential (PET-OMat) chose its cut and starting positions, from which r²SCAN relaxed it, with its middle held. A reconstruction may have been missed, and no other thickness was tried.", "The values leave out spin–orbit coupling.", "The remaining notes are on the crystal's structure and ground state.", "A partly filled 5f shell has several states in r²SCAN, and a calculation can end in one that is up to 0.1 eV per atom above the lowest, with another gap and another ranking of the magnetic orders. In our tests, r²SCAN's volumes for metals with moments on uranium, plutonium or americium ran from 6% too small to 15% too large.", "The ground state's moments on neptunium are the spins alone, without the orbital moments that spin–orbit coupling brings. The real moments on neptunium, and their order, may be quite different, and in many such metals they vanish.", "DFT can miss strong correlation in the 5f bands of neptunium, so the real states at the Fermi level may be quite different.", "r²SCAN can give a metal moments that are too large, or that the real one lacks, and can choose the wrong order."], "caution": "Some of these results are doubtful; see the notes after them.", "values": {"mean_surface_energy_J_per_m2": 1.68, "work_function_eV": [4.1, 2.79], "mean_tensile_surface_stress_averaged_over_directions_N_per_m": 0.9, "outer_atoms_move_out_from_slab_middle_A": [{"Al": -0.12}, {"Np": -0.09}], "moment_within_spheres_of_topmost_atoms_μB": [{"Np": 3.96}, {"Np": 4.14}], "their_moment_within_spheres_in_the_crystal_μB": [{"Np": 3.84}, {"Np": 3.84}]}, "structure": {"origin_choice": 2, "cell": {"a": 7.857}, "sites": [["Np", "8a", 0.125, 0.125, 0.125], ["Al", "16d", 0.5, 0.5, 0.5]], "relaxed_in": "r²SCAN", "starting_structure": "a calculated one from the Materials Project", "slab": {"atoms": 24, "thickness_A": 15.7, "surface_cell": {"a": 5.55, "b": 5.55, "gamma": 90.0}}}, "ground_state": {"method": "r²SCAN", "program": "dft", "energy_above_hull_meV_per_atom": 0, "magnetic_order": "antiferromagnetic"}, "notes_on_the_results": {"notes": ["The final run leaves forces of up to 0.20 eV/Å, so the slab isn't fully relaxed.", "The final run lies 0.09 J/m² above the end of the relaxation, so it may be in another state of its spins or orbitals, in which the atoms weren't relaxed.", "Another cut of this face gives 1.56 J/m².", "The remaining notes are on the crystal's structure and ground state.", "In its magnetic order, a distortion shifts atoms by up to 0.04 Å, which is averaged out in the structure that is given."]}, "run_times": {"this_property": ["The learned potential PET-OMat, first guess at the structure, which DFT may not use (12 atoms): 10 s on 4 vCPUs (Intel Xeon).", "The learned potential PET-OMat, screening and relaxations of candidate slabs, 3 runs (at most 96 atoms): from 43 s (1 face) to 2.3 min (7 faces) on 16 vCPUs (AMD EPYC), summing to 3.9 min.", "r²SCAN relaxation in a fixed cell, 4 runs (spin-polarised, cell with vacuum): from 16 min (24 atoms, 49 k-points, 6 steps) to 30 min (36 atoms, 28 k-points, 4 steps) on 16 vCPUs (Intel Xeon), summing to 89 min.", "r²SCAN relaxation in a fixed cell (48 atoms, 28 k-points, spin-polarised, cell with vacuum, 4 steps): 1.8 h on 32 vCPUs (Intel Xeon).", "r²SCAN single point, 8 runs (spin-polarised): from 57 s (12 atoms, 840 k-points) to 40 min (24 atoms, 70 k-points, cell with vacuum) on 16 vCPUs, summing to 1.9 h.", "r²SCAN single point (48 atoms, 50 k-points, spin-polarised, cell with vacuum): 1.7 h on 32 vCPUs (Intel Xeon).", "r²SCAN relaxation in a fixed cell, with its SCF unconverged (48 atoms, 28 k-points, spin-polarised, cell with vacuum): 49 min on 16 vCPUs (Intel Xeon).", "r²SCAN single point, with its SCF unconverged (48 atoms, 50 k-points, spin-polarised, cell with vacuum): 29 min on 16 vCPUs (AMD EPYC).", "Together these used 186 vCPU-hours.", "These runs were for 5 cuts of its faces together."]}}